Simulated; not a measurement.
{"material": "amorphous SiO₂/largely crystalline HfO₂ with an oxide layer of Ra", "family": "dipole layers between amorphous silica and largely crystalline hafnia", "design": {"dopant": "Ra", "codopant": null, "share": 50}, "added_cations_1e14_per_cm2": {"Ra": 7.26}, "method": "Learned potentials made this structure. NEP89 quenched the two films, and PET-MAD relaxed them, and then, with every mass set to 25 u, melted the middle of the stack at 5000 K, held it at 3200 K for 4.5 ps, cooled it to 1400 K in 9 ps and then to 100 K, and relaxed it. r²SCAN at 500 eV (PAW, Γ point, dipole correction) then relaxed it for up to 12 steps, towards 0.12 eV/Å. Atoms tagged 0 stayed where the potentials put them, and those tagged 2 moved as one body. The undoped stacks' and crystalline oxides' values were calculated beforehand in the DFT code, with the same PAW files. A threshold shift is the vacuum step of a blank, which is the same stack with a layer of HfO₂, less this stack's.", "check_against_measurements": "This method missed its check: for six elements, differences between mean shifts were 0.32 V off, where 0.25 was allowed and predicting no change gives 0.44. That supports a large change's direction, and not its size. The other quantities are unchecked. No measured shift was compared for Ra.", "limits": "There is no silicon channel, gate metal or fixed charge, and the layer was put at the interface by hand. The potentials have no explicit long-range electrostatics. PET-MAD's energies favour large dipoles more than r²SCAN's do, so it probably exaggerates differences between layers. The slab's free faces can set its gap. The melt's height is fixed by an assumed volume for each oxide, which the added thickness mostly repeats.", "note": "This is one small glass. Its step scatters from glass to glass by 0.6 to 1.2 V, depending on the layer, so only the mean of many is a prediction. A state's shares are as the DFT code divides it among the atoms, and another division would give other shares.", "zero_of_the_shifts": "The blank only adds HfO₂ to HfO₂, which should shift nothing, yet its vacuum step lies 0.26 ± 0.05 V from that of the stack with no layer, for an unknown cause. So the zero of these shifts is unsure by about that much, and those from the blank were mostly more negative than the measured ones.", "threshold_shift_of_all_cells_V": {"mean": -1.057, "standard_error": 0.083, "cells": 127, "mean_from_the_stack_with_no_layer": -0.793}, "r2SCAN": {"vacuum_step_hafnia_less_silica_eV": -1.115, "slab_gap_eV": 3.562, "highest_filled_state_shares": {"O": 0.94, "Si": 0.0, "Hf": 0.05, "Ra": 0.01}, "lowest_empty_state_shares": {"O": 0.46, "Si": 0.0, "Hf": 0.54, "Ra": 0.0}, "threshold_shift_V": -0.161, "largest_force_left_eV_per_angstrom": 0.103, "dopants": {"Ra": {"effective_coordination_number": 6.27, "oxygen_bond_angstrom": 2.822, "share_of_its_oxygens_on_Si": 0.42, "share_of_its_oxygens_on_Hf": 0.64}}, "Si_O_Si_bridges": 44, "oxygens_on_one_Si": 8, "O_O_bonds": 0}, "structure_from_the_learned_potentials": {"cell_angstrom": [10.5, 10.5, 30.0], "elements": "O O O O O O Si O Si Si Si O O O O O Si Si Si O O O O O O Si Si Si O O O Si O O O O Si O O O O Si O O O O Si Si O O Si Si O O Si O O O O O Si Si Si Si O O O Si O O O Si O O Hf O O Hf Hf Hf O O O Hf O O O O Hf O O O Hf O O Hf O O O O Hf O Hf O O Hf O O O O O O Hf Hf Hf O Hf Hf O O O Hf Hf O Hf O O O Hf O Hf O O O O O O O O Hf Hf O O Hf Ra O O Ra O O O Ra O Ra Ra O Ra Ra Ra O", "tags": "0100011001001011101011011001110111101000011011110111000011000001101010102222111211211221221221212221112212222111221111111222111212112121212222111111111111111111", "positions_angstrom": [[2.609, 7.785, 8.21], [7.385, 5.022, 11.466], [5.663, 5.964, 8.426], [4.306, 8.141, 6.261], [8.296, 1.01, 6.098], [1.467, 5.814, 15.752], [7.117, 1.963, 12.762], [8.242, 5.737, 7.421], [5.286, 4.387, 8.36], [8.639, 5.462, 10.518], [10.488, 8.053, 6.375], [6.395, 3.799, 7.351], [4.75, 5.402, 12.02], [2.153, 3.563, 5.641], [5.434, 3.893, 9.908], [1.369, 9.908, 9.276], [0.98, 6.009, 11.025], [8.825, 5.439, 5.935], [1.294, 8.289, 8.985], [3.838, 4.085, 7.698], [4.935, 0.653, 10.498], [2.043, 5.888, 12.225], [0.274, 1.742, 5.931], [6.02, 3.146, 12.387], [7.996, 1.504, 11.486], [6.728, 1.001, 6.428], [0.624, 3.317, 6.175], [1.943, 4.408, 15.112], [7.963, 6.677, 9.661], [9.81, 10.458, 10.65], [6.477, 1.127, 8.056], [5.86, 0.138, 9.235], [1.252, 4.726, 10.06], [7.183, 9.99, 9.957], [5.984, 0.755, 12.984], [6.797, 8.0, 7.445], [0.284, 3.652, 9.306], [1.538, 8.068, 5.857], [9.853, 0.628, 8.126], [2.889, 5.972, 6.186], [6.051, 10.086, 6.004], [3.351, 8.815, 13.843], [0.604, 2.111, 9.84], [4.785, 4.361, 5.281], [3.447, 1.49, 12.7], [1.795, 9.113, 13.884], [4.556, 0.526, 12.107], [0.21, 0.549, 9.458], [9.567, 6.902, 5.637], [1.191, 7.463, 10.364], [8.246, 10.392, 11.142], [3.474, 5.808, 12.965], [9.976, 4.324, 5.606], [4.895, 9.647, 8.326], [7.15, 6.618, 8.238], [6.222, 2.207, 5.444], [3.326, 4.711, 14.157], [4.212, 9.472, 12.572], [7.487, 4.775, 5.172], [0.604, 3.731, 7.73], [3.409, 4.463, 6.164], [5.507, 8.925, 7.007], [6.265, 3.812, 5.73], [5.868, 4.397, 11.388], [3.802, 7.219, 13.676], [0.049, 7.833, 8.027], [9.262, 4.185, 9.682], [2.859, 7.511, 6.626], [9.889, 5.943, 11.472], [9.984, 9.557, 6.026], [7.929, 2.374, 14.059], [9.77, 0.587, 6.519], [8.889, 3.561, 22.814], [1.896, 8.812, 22.821], [7.139, 10.226, 23.299], [3.639, 1.166, 24.828], [0.107, 3.031, 17.416], [7.7, 7.827, 17.813], [1.864, 9.842, 20.281], [5.391, 2.313, 24.402], [4.771, 7.712, 19.802], [1.567, 5.454, 19.054], [3.645, 8.857, 24.779], [4.99, 9.979, 16.981], [7.099, 2.467, 19.768], [1.892, 6.09, 23.011], [7.142, 6.417, 24.823], [10.347, 7.377, 21.231], [7.141, 4.976, 23.298], [1.892, 3.562, 22.817], [2.065, 8.036, 19.685], [5.394, 3.559, 22.815], [3.64, 10.225, 23.302], [0.128, 4.896, 21.148], [8.891, 8.81, 22.817], [1.788, 1.696, 17.216], [0.143, 6.416, 24.825], [5.39, 0.839, 23.014], [7.142, 1.167, 24.824], [9.283, 7.378, 19.1], [0.491, 3.708, 19.241], [1.573, 0.037, 18.514], [8.89, 2.314, 24.399], [3.642, 3.608, 24.773], [9.023, 4.56, 19.08], [1.893, 7.561, 24.403], [1.892, 0.84, 23.013], [0.141, 1.168, 24.826], [3.643, 6.415, 24.824], [3.6, 5.556, 21.205], [4.051, 9.177, 15.271], [3.669, 1.011, 16.877], [0.141, 10.227, 23.302], [3.642, 4.976, 23.297], [8.976, 8.915, 20.563], [7.209, 4.99, 21.195], [5.602, 9.317, 20.54], [8.928, 5.991, 20.524], [6.425, 0.246, 15.978], [6.952, 6.182, 18.794], [2.146, 2.633, 19.076], [5.392, 7.562, 24.399], [1.891, 2.313, 24.401], [0.14, 8.858, 24.777], [5.526, 6.091, 20.594], [3.73, 10.169, 21.129], [9.955, 2.152, 20.204], [8.891, 0.837, 23.011], [1.662, 6.427, 20.767], [5.39, 8.81, 22.814], [7.066, 4.156, 18.628], [7.222, 7.774, 20.86], [5.392, 6.088, 23.009], [0.045, 10.131, 21.133], [7.139, 8.859, 24.774], [8.258, 9.576, 18.726], [7.141, 3.61, 24.775], [7.052, 3.616, 16.799], [0.138, 3.609, 24.772], [0.141, 4.977, 23.299], [8.892, 7.562, 24.402], [8.892, 6.089, 23.011], [5.129, 4.579, 19.25], [8.385, 2.018, 21.167], [6.758, 8.616, 14.196], [2.649, 3.443, 16.234], [7.405, 0.003, 21.182], [9.103, 4.593, 15.179], [5.832, 8.112, 17.093], [0.59, 0.696, 15.94], [0.824, 3.634, 14.262], [4.922, 2.477, 15.07], [8.228, 9.479, 12.419], [3.685, 6.013, 17.477], [8.608, 1.165, 17.156], [5.396, 10.4, 18.94], [4.298, 2.379, 20.395], [0.856, 1.11, 13.258], [0.762, 8.506, 16.317], [8.634, 7.653, 16.115]]}, "structure_after_r2SCAN": {"cell_angstrom": [10.5, 10.5, 30.0], "elements": "O O O O O O Si O Si Si Si O O O O O Si Si Si O O O O O O Si Si Si O O O Si O O O O Si O O O O Si O O O O Si Si O O Si Si O O Si O O O O O Si Si Si Si O O O Si O O O Si O O Hf O O Hf Hf Hf O O O Hf O O O O Hf O O O Hf O O Hf O O O O Hf O Hf O O Hf O O O O O O Hf Hf Hf O Hf Hf O O O Hf Hf O Hf O O O Hf O Hf O O O O O O O O Hf Hf O O Hf Ra O O Ra O O O Ra O Ra Ra O Ra Ra Ra O", "tags": "0100011001001011101011011001110111101000011011110111000011000001101010102222111211211221221221212221112212222111221111111222111212112121212222111111111111111111", "positions_angstrom": [[2.609, 7.785, 8.21], [7.32, 4.982, 11.42], [5.663, 5.964, 8.426], [4.306, 8.141, 6.261], [8.296, 1.01, 6.098], [1.139, 5.636, 15.548], [7.035, 1.783, 12.751], [8.242, 5.737, 7.421], [5.286, 4.387, 8.36], [8.592, 5.42, 10.507], [10.488, 8.053, 6.375], [6.395, 3.799, 7.351], [4.68, 5.242, 12.003], [2.153, 3.563, 5.641], [5.426, 3.831, 9.876], [1.373, 9.911, 9.256], [0.914, 5.994, 11.0], [8.825, 5.439, 5.935], [1.292, 8.287, 8.995], [3.838, 4.085, 7.698], [4.895, 0.67, 10.428], [1.982, 5.807, 12.164], [0.274, 1.742, 5.931], [6.028, 3.051, 12.384], [7.926, 1.405, 11.45], [6.728, 1.001, 6.428], [0.624, 3.317, 6.175], [1.683, 4.258, 14.888], [7.951, 6.664, 9.655], [9.77, 10.388, 10.599], [6.477, 1.127, 8.056], [5.854, 0.132, 9.232], [1.192, 4.735, 10.007], [7.151, 9.915, 9.922], [5.86, 0.618, 12.886], [6.797, 8.0, 7.445], [0.242, 3.632, 9.302], [1.538, 8.068, 5.857], [9.853, 0.628, 8.126], [2.889, 5.972, 6.186], [6.051, 10.086, 6.004], [3.088, 8.706, 13.558], [0.567, 2.094, 9.841], [4.785, 4.361, 5.281], [3.323, 1.452, 12.56], [1.529, 8.856, 13.379], [4.434, 0.478, 12.013], [0.192, 0.529, 9.461], [9.567, 6.902, 5.637], [1.161, 7.451, 10.353], [8.213, 10.304, 11.122], [3.397, 5.705, 12.907], [9.976, 4.324, 5.606], [4.895, 9.647, 8.326], [7.15, 6.618, 8.238], [6.222, 2.207, 5.444], [3.178, 4.667, 14.134], [4.04, 9.417, 12.384], [7.487, 4.775, 5.172], [0.604, 3.731, 7.73], [3.409, 4.463, 6.164], [5.507, 8.925, 7.007], [6.265, 3.812, 5.73], [5.838, 4.283, 11.382], [3.761, 7.167, 13.47], [0.049, 7.833, 8.027], [9.21, 4.144, 9.655], [2.859, 7.511, 6.626], [9.832, 5.927, 11.439], [9.984, 9.557, 6.026], [7.851, 2.068, 14.071], [9.77, 0.587, 6.519], [8.409, 3.198, 22.537], [1.416, 8.449, 22.544], [6.659, 9.863, 23.023], [3.159, 0.803, 24.552], [-0.233, 2.79, 17.166], [7.247, 7.543, 17.528], [1.417, 9.559, 19.862], [4.911, 1.95, 24.125], [4.318, 7.364, 19.55], [1.182, 4.981, 18.879], [3.164, 8.494, 24.503], [4.572, 9.782, 16.736], [6.56, 2.152, 19.501], [1.412, 5.727, 22.735], [6.662, 6.054, 24.547], [9.862, 7.012, 20.949], [6.66, 4.612, 23.021], [1.411, 3.199, 22.54], [1.627, 7.689, 19.474], [4.914, 3.196, 22.538], [3.16, 9.862, 23.026], [-0.369, 4.538, 20.904], [8.41, 8.447, 22.541], [1.456, 1.426, 16.959], [-0.338, 6.053, 24.549], [4.909, 0.475, 22.737], [6.661, 0.804, 24.547], [8.844, 7.07, 18.809], [0.026, 3.298, 19.041], [1.219, -0.493, 18.008], [8.41, 1.95, 24.122], [3.162, 3.245, 24.497], [8.582, 4.203, 18.826], [1.413, 7.198, 24.127], [1.411, 0.477, 22.736], [-0.34, 0.805, 24.55], [3.163, 6.052, 24.548], [3.132, 5.214, 20.962], [3.535, 9.12, 15.068], [3.397, 0.933, 16.797], [-0.339, 9.864, 23.025], [3.161, 4.612, 23.021], [8.524, 8.583, 20.246], [6.728, 4.651, 20.935], [5.115, 8.98, 20.279], [8.431, 5.677, 20.22], [6.032, 0.006, 15.791], [6.571, 5.877, 18.568], [1.516, 1.971, 19.016], [4.912, 7.199, 24.123], [1.411, 1.95, 24.125], [-0.34, 8.495, 24.5], [5.046, 5.727, 20.318], [3.234, 9.83, 20.859], [9.353, 1.73, 19.859], [8.411, 0.474, 22.735], [1.192, 6.063, 20.505], [4.909, 8.447, 22.538], [6.611, 3.85, 18.378], [6.79, 7.449, 20.606], [4.912, 5.724, 22.732], [-0.367, 9.764, 20.815], [6.658, 8.496, 24.497], [7.789, 9.278, 18.44], [6.661, 3.247, 24.499], [6.691, 3.384, 16.551], [-0.342, 3.246, 24.496], [-0.339, 4.614, 23.022], [8.412, 7.199, 24.126], [8.412, 5.726, 22.735], [4.667, 4.29, 18.944], [7.831, 1.653, 20.87], [6.437, 8.435, 13.937], [2.268, 3.21, 16.003], [6.913, -0.33, 20.922], [8.95, 4.452, 15.232], [5.37, 7.868, 16.842], [0.346, 0.512, 15.602], [0.618, 3.583, 13.915], [4.687, 2.386, 14.954], [8.207, 9.398, 12.401], [3.211, 5.976, 17.284], [8.279, 0.925, 16.76], [4.898, 10.085, 18.74], [3.845, 2.012, 20.075], [0.643, 1.054, 13.029], [0.367, 8.337, 15.784], [8.187, 7.319, 15.849]]}, "run_times": ["melt and quench of 2 cells with the learned potential PET-MAD, 64 runs (160 atoms): 1,939 to 7,159 s each on 4 vCPUs (AMD EPYC, Intel Xeon).", "r²SCAN relaxation, 127 runs (160 atoms): 325 to 2,593 s each on 16 vCPUs (AMD EPYC, Intel Xeon).", "HSE06 single point, 4 runs (160 atoms): 514 to 801 s each on 16 vCPUs (AMD EPYC, Intel Xeon)."]}